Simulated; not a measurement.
{"material": "amorphous SiO₂/largely crystalline HfO₂ with an oxide layer of 50% Sn and 50% Zr", "family": "dipole layers between amorphous silica and largely crystalline hafnia", "design": {"dopant": "Zr", "codopant": "Sn", "share": 50}, "added_cations_1e14_per_cm2": {"Sn": 3.63, "Zr": 3.63}, "method": "Learned potentials made this structure. NEP89 quenched the two films, and PET-MAD relaxed them, and then, with every mass set to 25 u, melted the middle of the stack at 5000 K, held it at 3200 K for 4.5 ps, cooled it to 1400 K in 9 ps and then to 100 K, and relaxed it. r²SCAN at 500 eV (PAW, Γ point, dipole correction) then relaxed it for up to 12 steps, towards 0.12 eV/Å. Atoms tagged 0 stayed where the potentials put them, and those tagged 2 moved as one body. The undoped stacks' and crystalline oxides' values were calculated beforehand in the DFT code, with the same PAW files. A threshold shift is the vacuum step of a blank, which is the same stack with a layer of HfO₂, less this stack's.", "check_against_measurements": "This method missed its check: for six elements, differences between mean shifts were 0.32 V off, where 0.25 was allowed and predicting no change gives 0.44. That supports a large change's direction, and not its size. The other quantities are unchecked. No measured shift was compared for Sn. No measured shift was compared for Zr.", "limits": "There is no silicon channel, gate metal or fixed charge, and the layer was put at the interface by hand. The potentials have no explicit long-range electrostatics. PET-MAD's energies favour large dipoles more than r²SCAN's do, so it probably exaggerates differences between layers. The slab's free faces can set its gap. The melt's height is fixed by an assumed volume for each oxide, which the added thickness mostly repeats.", "note": "This is one small glass. Its step scatters from glass to glass by 0.6 to 1.2 V, depending on the layer, so only the mean of many is a prediction. A state's shares are as the DFT code divides it among the atoms, and another division would give other shares.", "zero_of_the_shifts": "The blank only adds HfO₂ to HfO₂, which should shift nothing, yet its vacuum step lies 0.26 ± 0.05 V from that of the stack with no layer, for an unknown cause. So the zero of these shifts is unsure by about that much, and those from the blank were mostly more negative than the measured ones. This layer's mean shift is negative from the blank and positive from the stack with no layer, so the calculation doesn't show which way it moves a threshold.", "threshold_shift_of_all_cells_V": {"mean": -0.092, "standard_error": 0.066, "cells": 121, "mean_from_the_stack_with_no_layer": 0.193}, "r2SCAN": {"vacuum_step_hafnia_less_silica_eV": -2.207, "slab_gap_eV": 2.243, "highest_filled_state_shares": {"O": 0.96, "Si": 0.04, "Hf": 0.0, "Sn": 0.0, "Zr": 0.01}, "lowest_empty_state_shares": {"O": 0.54, "Si": 0.0, "Hf": 0.04, "Sn": 0.39, "Zr": 0.02}, "threshold_shift_V": 1.061, "largest_force_left_eV_per_angstrom": 2.526, "dopants": {"Sn": {"effective_coordination_number": 4.72, "oxygen_bond_angstrom": 2.046, "share_of_its_oxygens_on_Si": 0.06, "share_of_its_oxygens_on_Hf": 0.78}, "Zr": {"effective_coordination_number": 4.88, "oxygen_bond_angstrom": 2.052, "share_of_its_oxygens_on_Si": 0.45, "share_of_its_oxygens_on_Hf": 0.4}}, "Si_O_Si_bridges": 42, "oxygens_on_one_Si": 12, "O_O_bonds": 0}, "structure_from_the_learned_potentials": {"cell_angstrom": [10.5, 10.5, 29.0], "elements": "O O O O O O O O O Si O O Si Si O Si Si Si O O O O O O O Si O O O O O Si O O O O O O O O O O Si Si Si O Si O O O Si O O O Si Si O O Si Si Si O Si O Si Si O O Si O Si Si O Hf O O Hf Hf Hf O O Hf Hf O O O O Hf O O O O Hf Hf Hf Hf Hf O O O O Hf Hf O O O Hf O Hf O O O Hf Hf O O Hf O O Hf O Hf O O O Hf Hf O O O O O O Hf O O O O O O O O O O O Sn O Zr O Sn O Sn O O O O Sn O Zr O Zr O O O O O O Zr", "tags": "011011101101010001010010001001110010000111001101111111010001000001001111211122121221111211221111112221122222122211212222221212211111221222121111111111111111111111111111", "positions_angstrom": [[2.528, 2.356, 7.719], [3.015, 8.699, 10.533], [9.566, 3.055, 10.827], [9.384, 2.866, 5.446], [3.106, 2.081, 12.553], [10.256, 5.634, 15.588], [0.534, 1.724, 12.495], [5.701, 1.542, 8.104], [4.672, 1.977, 10.503], [1.823, 7.798, 9.948], [9.777, 0.232, 5.715], [8.454, 9.04, 10.751], [1.121, 2.605, 8.493], [0.101, 1.847, 10.966], [4.651, 5.591, 5.176], [5.046, 5.304, 8.33], [5.757, 1.38, 6.491], [9.668, 9.564, 9.792], [10.267, 6.33, 7.531], [8.14, 1.89, 12.565], [6.161, 8.542, 7.833], [0.676, 4.146, 8.336], [10.173, 0.408, 15.56], [8.3, 8.687, 6.164], [2.06, 7.514, 8.317], [2.782, 2.344, 6.1], [4.265, 10.383, 12.014], [6.246, 7.569, 5.39], [6.214, 5.723, 7.298], [0.427, 8.604, 10.013], [9.952, 0.514, 10.395], [0.872, 6.411, 12.485], [2.756, 3.814, 5.412], [6.211, 10.37, 6.017], [7.212, 2.317, 10.119], [10.495, 1.789, 7.651], [9.468, 9.701, 8.17], [2.093, 6.323, 6.007], [4.251, 1.66, 5.878], [5.547, 8.764, 10.46], [1.363, 2.167, 10.009], [7.222, 6.916, 9.631], [6.706, 8.83, 6.337], [8.045, 3.649, 6.032], [4.304, 8.872, 11.506], [6.958, 10.089, 12.864], [3.29, 5.213, 5.995], [1.694, 2.205, 14.675], [1.704, 6.619, 11.073], [4.728, 6.652, 9.163], [4.473, 1.452, 12.006], [5.508, 4.032, 9.177], [7.324, 7.533, 12.588], [9.824, 6.681, 12.201], [1.117, 7.121, 7.045], [8.041, 2.959, 11.358], [1.428, 1.684, 5.451], [7.371, 4.934, 5.204], [9.78, 4.975, 8.298], [1.887, 1.371, 13.301], [6.162, 5.963, 5.693], [6.855, 2.518, 6.056], [9.676, 9.382, 6.599], [8.59, 4.231, 7.472], [10.389, 1.69, 6.019], [5.944, 7.767, 9.256], [3.717, 4.89, 7.525], [0.492, 8.458, 6.354], [8.022, 8.963, 12.357], [9.331, 5.395, 9.747], [5.765, 2.461, 9.436], [7.036, 1.103, 13.448], [3.519, 9.089, 23.824], [2.254, 1.895, 16.651], [10.425, 2.734, 19.85], [2.335, 4.947, 15.521], [1.77, 2.688, 23.394], [1.771, 7.937, 23.391], [0.727, 4.045, 14.668], [7.022, 6.648, 23.76], [5.582, 5.539, 17.956], [3.52, 5.273, 22.293], [5.271, 7.936, 23.392], [10.461, 0.15, 20.175], [7.07, 7.838, 19.785], [1.886, 10.299, 13.586], [7.036, 5.362, 20.155], [0.024, 0.023, 22.293], [5.199, 5.709, 15.018], [1.05, 4.868, 12.927], [0.018, 3.838, 23.817], [5.269, 9.403, 22.004], [0.152, 4.104, 18.361], [5.385, 1.417, 19.577], [5.348, 6.574, 19.652], [10.497, 9.325, 18.133], [7.118, 3.998, 18.532], [7.033, 0.084, 20.087], [0.021, 6.649, 23.76], [3.522, 1.398, 23.766], [1.771, 4.152, 22.002], [8.958, 1.886, 16.023], [1.609, 1.466, 19.709], [8.773, 9.407, 22.0], [1.773, 1.426, 21.812], [8.774, 6.678, 21.806], [8.77, 2.686, 23.387], [0.021, 9.09, 23.818], [8.786, 1.402, 19.632], [7.018, 3.837, 23.813], [5.267, 1.424, 21.806], [7.022, 1.397, 23.757], [8.828, 6.787, 19.557], [1.713, 6.854, 19.625], [5.27, 6.675, 21.808], [3.92, 2.777, 16.109], [5.269, 2.687, 23.387], [8.77, 4.155, 21.999], [8.776, 1.427, 21.804], [0.02, 5.272, 22.292], [1.773, 6.674, 21.808], [7.021, 0.021, 22.291], [5.402, 0.147, 18.045], [3.521, 3.84, 23.819], [10.475, 8.009, 19.714], [7.02, 5.272, 22.292], [3.521, 0.022, 22.297], [0.125, 5.484, 20.165], [5.802, 8.646, 16.327], [3.501, 0.682, 20.108], [3.484, 5.872, 20.133], [5.287, 3.035, 18.435], [1.773, 9.401, 22.0], [8.772, 7.939, 23.388], [8.875, 5.218, 18.265], [3.52, 6.647, 23.764], [0.021, 1.398, 23.763], [5.268, 4.154, 21.997], [4.86, 8.269, 18.806], [7.021, 9.088, 23.817], [1.13, 0.571, 17.986], [4.416, 7.983, 12.864], [8.711, 8.076, 17.919], [2.143, 8.541, 18.521], [7.401, 1.173, 15.01], [8.167, 5.244, 15.07], [7.494, 4.39, 11.829], [0.362, 9.368, 14.443], [7.168, 2.591, 20.001], [3.839, 9.21, 17.391], [9.353, 9.246, 13.249], [4.967, 4.319, 16.429], [1.249, 7.388, 13.822], [5.636, 1.838, 13.061], [0.384, 3.022, 16.643], [2.14, 2.961, 18.5], [1.505, 6.685, 15.958], [1.322, 5.858, 17.928], [4.987, 7.596, 14.762], [0.523, 8.427, 16.325], [6.954, 9.21, 18.274], [8.698, 0.076, 18.029], [9.208, 3.405, 14.715], [3.321, 7.713, 15.983], [6.984, 3.912, 16.395], [3.067, 0.116, 16.319], [8.693, 2.669, 17.949], [8.189, 6.169, 11.194]]}, "structure_after_r2SCAN": {"cell_angstrom": [10.5, 10.5, 29.0], "elements": "O O O O O O O O O Si O O Si Si O Si Si Si O O O O O O O Si O O O O O Si O O O O O O O O O O Si Si Si O Si O O O Si O O O Si Si O O Si Si Si O Si O Si Si O O Si O Si Si O Hf O O Hf Hf Hf O O Hf Hf O O O O Hf O O O O Hf Hf Hf Hf Hf O O O O Hf Hf O O O Hf O Hf O O O Hf Hf O O Hf O O Hf O Hf O O O Hf Hf O O O O O O Hf O O O O O O O O O O O Sn O Zr O Sn O Sn O O O O Sn O Zr O Zr O O O O O O Zr", "tags": "011011101101010001010010001001110010000111001101111111010001000001001111211122121221111211221111112221122222122211212222221212211111221222121111111111111111111111111111", "positions_angstrom": [[2.528, 2.356, 7.719], [3.074, 8.678, 10.548], [9.618, 3.113, 10.849], [9.384, 2.866, 5.446], [3.13, 1.983, 12.217], [10.368, 5.587, 15.179], [0.534, 1.822, 12.506], [5.701, 1.542, 8.104], [5.018, 1.848, 10.576], [1.86, 7.85, 9.902], [9.777, 0.232, 5.715], [8.504, 8.864, 10.777], [1.121, 2.605, 8.493], [0.049, 1.832, 10.957], [4.651, 5.591, 5.176], [5.046, 5.304, 8.33], [5.757, 1.38, 6.491], [9.659, 9.561, 9.792], [10.267, 6.33, 7.531], [8.063, 1.906, 12.445], [6.161, 8.542, 7.833], [0.676, 4.146, 8.336], [10.526, 0.188, 15.388], [8.3, 8.687, 6.164], [2.06, 7.514, 8.317], [2.782, 2.344, 6.1], [4.369, 10.274, 12.127], [6.246, 7.569, 5.39], [6.214, 5.723, 7.298], [0.524, 8.756, 10.033], [9.767, 0.513, 10.491], [0.912, 6.336, 12.279], [2.756, 3.814, 5.412], [6.211, 10.37, 6.017], [7.376, 2.478, 9.937], [10.495, 1.789, 7.651], [9.468, 9.701, 8.17], [2.093, 6.323, 6.007], [4.251, 1.66, 5.878], [5.617, 8.824, 10.401], [1.311, 2.042, 9.98], [7.189, 6.883, 9.661], [6.706, 8.83, 6.337], [8.045, 3.649, 6.032], [4.393, 8.825, 11.464], [7.002, 10.073, 12.801], [3.29, 5.213, 5.995], [1.995, 2.054, 14.448], [1.703, 6.571, 10.873], [4.725, 6.657, 9.168], [4.593, 1.34, 12.024], [5.485, 4.026, 9.191], [7.349, 7.542, 12.838], [9.884, 6.765, 12.124], [1.117, 7.121, 7.045], [8.068, 3.027, 11.283], [1.428, 1.684, 5.451], [7.371, 4.934, 5.204], [9.78, 4.975, 8.298], [1.969, 1.264, 13.041], [6.162, 5.963, 5.693], [6.855, 2.518, 6.056], [9.676, 9.382, 6.599], [8.59, 4.231, 7.472], [10.389, 1.69, 6.019], [5.943, 7.761, 9.229], [3.717, 4.89, 7.525], [0.492, 8.458, 6.354], [8.081, 8.948, 12.375], [9.33, 5.374, 9.755], [5.87, 2.481, 9.394], [7.099, 1.075, 13.431], [3.907, 8.921, 23.471], [2.675, 1.803, 16.322], [10.857, 2.579, 19.602], [2.438, 4.792, 15.003], [2.158, 2.52, 23.041], [2.159, 7.769, 23.038], [0.852, 3.823, 14.287], [7.41, 6.48, 23.407], [6.051, 5.436, 17.657], [3.908, 5.105, 21.94], [5.659, 7.768, 23.039], [10.861, -0.01, 19.792], [7.475, 7.734, 19.45], [1.922, 10.184, 13.163], [7.455, 5.26, 19.816], [0.412, -0.145, 21.94], [6.62, 5.652, 14.968], [1.029, 4.77, 12.602], [0.406, 3.671, 23.464], [5.657, 9.235, 21.651], [0.572, 3.904, 18.081], [5.746, 1.238, 19.258], [5.746, 6.504, 19.333], [10.935, 9.231, 17.767], [7.454, 3.808, 18.387], [7.433, -0.076, 19.714], [0.409, 6.481, 23.407], [3.91, 1.231, 23.413], [2.159, 3.984, 21.649], [9.313, 1.623, 15.92], [2.012, 1.319, 19.379], [9.161, 9.239, 21.647], [2.161, 1.258, 21.459], [9.162, 6.51, 21.453], [9.158, 2.518, 23.034], [0.409, 8.922, 23.465], [9.194, 1.276, 19.366], [7.406, 3.669, 23.46], [5.655, 1.256, 21.453], [7.41, 1.229, 23.404], [9.207, 6.699, 19.152], [2.097, 6.701, 19.235], [5.658, 6.507, 21.455], [4.253, 2.866, 15.704], [5.657, 2.519, 23.034], [9.158, 3.988, 21.646], [9.164, 1.259, 21.451], [0.408, 5.104, 21.939], [2.161, 6.506, 21.455], [7.409, -0.147, 21.938], [5.781, 0.036, 17.683], [3.909, 3.672, 23.466], [10.878, 7.867, 19.316], [7.408, 5.104, 21.938], [3.909, -0.146, 21.944], [0.421, 5.333, 19.736], [6.223, 8.639, 15.813], [3.884, 0.517, 19.753], [3.884, 5.794, 19.737], [5.606, 2.93, 18.202], [2.161, 9.233, 21.647], [9.16, 7.771, 23.035], [9.104, 5.19, 17.652], [3.908, 6.479, 23.41], [0.409, 1.23, 23.41], [5.656, 3.986, 21.644], [5.345, 8.126, 18.296], [7.409, 8.92, 23.464], [1.584, 0.458, 17.629], [4.639, 7.779, 12.702], [9.1, 8.066, 17.566], [2.584, 8.374, 18.14], [7.7, 1.054, 14.914], [8.55, 4.98, 15.531], [7.554, 4.438, 11.861], [0.569, 9.177, 14.162], [7.519, 2.416, 19.768], [4.24, 8.996, 16.887], [9.395, 9.258, 13.232], [5.402, 4.24, 16.241], [1.468, 7.26, 13.575], [5.614, 1.724, 13.234], [0.689, 2.856, 16.336], [2.481, 2.876, 18.179], [1.951, 6.559, 15.591], [1.691, 5.704, 17.532], [5.751, 7.506, 14.237], [0.974, 8.258, 16.021], [7.307, 9.14, 17.947], [9.076, 0.098, 17.647], [9.336, 3.311, 14.619], [3.874, 7.38, 15.601], [7.315, 3.5, 16.279], [3.518, 0.04, 15.954], [9.148, 2.658, 17.803], [8.242, 6.183, 11.149]]}, "run_times": ["melt and quench of 2 cells with the learned potential PET-MAD, 64 runs (168 atoms): 2,034 to 7,077 s each on 4 vCPUs (AMD EPYC, Intel Xeon).", "r²SCAN relaxation, 127 runs (168 atoms): 129 to 1,223 s each on 16 vCPUs (AMD EPYC, Intel Xeon).", "HSE06 single point, 4 runs (168 atoms): 592 to 696 s each on 16 vCPUs (AMD EPYC, Intel Xeon)."]}